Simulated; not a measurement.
{"material": "amorphous SiO₂/largely crystalline HfO₂ with an oxide layer of 50% Li and 50% U", "family": "dipole layers between amorphous silica and largely crystalline hafnia", "design": {"dopant": "Li", "codopant": "U", "share": 50}, "added_cations_1e14_per_cm2": {"Li": 3.63, "U": 3.63}, "method": "Learned potentials made this structure. NEP89 quenched the two films, and PET-MAD relaxed them, and then, with every mass set to 25 u, melted the middle of the stack at 5000 K, held it at 3200 K for 4.5 ps, cooled it to 1400 K in 9 ps and then to 100 K, and relaxed it. r²SCAN at 500 eV (PAW, Γ point, dipole correction) then relaxed it for up to 12 steps, towards 0.12 eV/Å. Atoms tagged 0 stayed where the potentials put them, and those tagged 2 moved as one body. The undoped stacks' and crystalline oxides' values were calculated beforehand in the DFT code, with the same PAW files. A threshold shift is the vacuum step of a blank, which is the same stack with a layer of HfO₂, less this stack's.", "check_against_measurements": "This method missed its check: for six elements, differences between mean shifts were 0.32 V off, where 0.25 was allowed and predicting no change gives 0.44. That supports a large change's direction, and not its size. The other quantities are unchecked. No measured shift was compared for Li. No measured shift was compared for U.", "limits": "There is no silicon channel, gate metal or fixed charge, and the layer was put at the interface by hand. The potentials have no explicit long-range electrostatics. PET-MAD's energies favour large dipoles more than r²SCAN's do, so it probably exaggerates differences between layers. The slab's free faces can set its gap. The melt's height is fixed by an assumed volume for each oxide, which the added thickness mostly repeats.", "note": "This is one small glass. Its step scatters from glass to glass by 0.6 to 1.2 V, depending on the layer, so only the mean of many is a prediction. A state's shares are as the DFT code divides it among the atoms, and another division would give other shares.", "zero_of_the_shifts": "The blank only adds HfO₂ to HfO₂, which should shift nothing, yet its vacuum step lies 0.26 ± 0.05 V from that of the stack with no layer, for an unknown cause. So the zero of these shifts is unsure by about that much, and those from the blank were mostly more negative than the measured ones.", "threshold_shift_of_all_cells_V": {"mean": -0.603, "standard_error": 0.077, "cells": 122, "mean_from_the_stack_with_no_layer": -0.338}, "r2SCAN": {"vacuum_step_hafnia_less_silica_eV": -0.5, "slab_gap_eV": 0.917, "highest_filled_state_shares": {"O": 0.92, "Si": 0.0, "Hf": 0.06, "U": 0.01, "Li": 0.01}, "lowest_empty_state_shares": {"O": 0.08, "Si": 0.0, "Hf": 0.0, "U": 0.91, "Li": 0.0}, "threshold_shift_V": -1.444, "largest_force_left_eV_per_angstrom": 0.075, "dopants": {"Li": {"effective_coordination_number": 3.35, "oxygen_bond_angstrom": 1.941, "share_of_its_oxygens_on_Si": 0.2, "share_of_its_oxygens_on_Hf": 0.6}, "U": {"effective_coordination_number": 4.24, "oxygen_bond_angstrom": 1.998, "share_of_its_oxygens_on_Si": 0.16, "share_of_its_oxygens_on_Hf": 0.58}}, "Si_O_Si_bridges": 43, "oxygens_on_one_Si": 10, "O_O_bonds": 0}, "structure_from_the_learned_potentials": {"cell_angstrom": [10.5, 10.5, 29.0], "elements": "O O O O O Si Si O Si Si Si Si O O O O O O Si O O O Si O Si Si O Si Si O O O O O O Si O O O O Si O O O O Si Si Si O O O Si Si Si O O O O O O O Si O O O Si O O Si Si O O Hf Hf O Hf Hf O Hf O O O O O Hf O O O O Hf O O Hf Hf Hf Hf Hf O Hf O O Hf Hf O O O O O O O O Hf O O Hf O Hf O O O O O Hf O O Hf O O O O O Hf O O O O Hf O Hf O O O Hf O O O O O O O U U U Li O O O U Li Li O O O O O Li", "tags": "1110001010101101001111000100110001011100111010110101001111011100011100002121211222111211111221211111222121112222222222212111111221222111211212221111111111111111111111", "positions_angstrom": [[7.8, 0.718, 10.132], [1.393, 6.216, 11.044], [9.041, 8.667, 17.326], [3.056, 2.138, 5.265], [9.836, 2.84, 7.558], [6.588, 8.017, 8.514], [9.308, 6.658, 12.069], [6.633, 6.939, 7.31], [2.696, 8.225, 9.276], [5.746, 5.693, 6.822], [5.942, 3.409, 11.263], [9.728, 3.36, 6.003], [9.592, 9.606, 10.336], [1.124, 8.323, 9.648], [7.892, 8.933, 8.36], [1.457, 9.85, 11.841], [4.562, 0.267, 6.432], [6.863, 2.815, 7.498], [6.461, 6.518, 11.382], [2.066, 2.574, 11.7], [2.931, 6.997, 13.091], [6.45, 7.369, 9.999], [1.737, 2.535, 6.099], [1.404, 1.349, 7.175], [3.181, 6.99, 6.678], [0.314, 5.48, 10.079], [0.522, 5.616, 8.507], [4.098, 9.515, 7.299], [0.444, 9.045, 10.966], [10.203, 8.046, 12.096], [2.936, 9.624, 8.45], [5.341, 8.984, 8.188], [10.031, 4.957, 6.128], [9.802, 1.885, 11.729], [1.696, 6.51, 6.277], [0.592, 2.467, 10.94], [5.229, 6.783, 12.385], [8.924, 4.346, 20.264], [3.284, 7.019, 8.312], [5.412, 4.876, 8.184], [2.928, 6.474, 11.5], [0.728, 1.57, 9.61], [3.464, 7.74, 10.641], [1.871, 3.975, 6.867], [6.773, 0.41, 15.462], [6.883, 3.196, 5.903], [3.182, 3.665, 12.354], [3.972, 3.338, 20.166], [3.531, 8.483, 6.176], [8.223, 3.612, 17.814], [0.426, 2.668, 5.143], [4.51, 7.39, 13.715], [5.512, 3.273, 8.298], [0.095, 1.511, 8.13], [9.4, 6.106, 10.543], [7.745, 6.91, 12.293], [0.256, 3.946, 10.473], [10.096, 5.873, 13.238], [6.562, 4.777, 5.774], [7.272, 2.667, 11.75], [7.98, 0.499, 12.932], [8.62, 10.138, 9.196], [9.449, 0.382, 8.033], [4.343, 6.039, 6.098], [8.344, 2.953, 5.295], [8.226, 1.366, 11.598], [5.457, 2.829, 9.83], [3.463, 7.214, 17.957], [0.892, 5.282, 6.968], [4.426, 1.811, 6.056], [4.299, 2.592, 7.479], [5.72, 2.302, 5.208], [7.39, 1.805, 23.427], [8.642, 0.96, 14.804], [2.137, 0.661, 23.846], [2.13, 5.721, 18.583], [3.889, 1.812, 23.427], [5.585, 9.225, 20.176], [7.366, 8.304, 19.684], [2.134, 5.915, 23.854], [0.387, 3.065, 21.848], [9.137, 8.355, 23.796], [3.324, 4.786, 17.087], [8.168, 2.85, 15.051], [2.295, 0.743, 18.71], [5.642, 0.661, 23.85], [5.423, 4.095, 20.11], [2.58, 1.694, 16.879], [2.35, 6.916, 20.149], [6.671, 3.104, 16.376], [1.003, 10.158, 17.45], [0.385, 5.59, 22.04], [3.885, 7.065, 23.424], [10.109, 2.967, 17.326], [9.138, 9.722, 22.318], [7.353, 4.893, 19.218], [5.066, 6.48, 17.087], [4.783, 8.949, 13.778], [1.736, 0.274, 15.552], [0.682, 7.336, 18.213], [9.135, 5.913, 23.857], [0.386, 1.808, 23.427], [5.638, 9.726, 22.322], [0.37, 4.753, 18.07], [5.637, 5.917, 23.854], [9.837, 8.132, 14.996], [4.733, 3.126, 12.346], [0.812, 3.236, 15.759], [7.39, 0.34, 22.029], [5.636, 3.103, 23.802], [9.138, 3.1, 23.81], [2.136, 9.729, 22.318], [2.134, 8.356, 23.79], [0.386, 8.316, 21.837], [7.388, 7.062, 23.426], [0.386, 0.343, 22.032], [9.137, 4.472, 22.335], [7.396, 3.063, 21.848], [5.633, 8.357, 23.796], [3.83, 9.934, 18.28], [3.888, 8.317, 21.838], [6.151, 4.815, 17.274], [2.953, 3.36, 15.727], [9.227, 9.364, 20.109], [0.36, 1.8, 18.838], [9.607, 10.266, 18.277], [5.95, 6.754, 19.13], [7.392, 8.312, 21.84], [3.886, 5.589, 22.041], [2.172, 9.702, 20.151], [3.89, 0.343, 22.034], [5.637, 4.477, 22.332], [2.139, 3.102, 23.802], [3.705, 1.963, 19.45], [5.955, 1.762, 17.719], [8.557, 5.853, 16.08], [0.385, 7.064, 23.424], [4.744, 6.609, 15.085], [3.713, 8.358, 19.699], [9.136, 0.656, 23.848], [7.437, 10.11, 18.6], [7.389, 5.589, 22.04], [2.134, 4.476, 22.331], [3.889, 3.065, 21.845], [9.091, 1.154, 16.9], [2.124, 8.889, 14.996], [2.677, 4.092, 13.812], [4.938, 2.81, 15.322], [4.833, 0.583, 12.232], [3.44, 4.951, 11.364], [4.908, 0.569, 14.046], [0.884, 7.593, 14.119], [9.76, 6.704, 17.12], [10.458, 3.241, 20.098], [5.891, 8.425, 17.026], [2.618, 4.26, 20.023], [0.048, 0.472, 14.648], [5.781, 10.336, 17.415], [0.31, 4.57, 14.49], [0.725, 8.035, 20.092], [4.302, 0.048, 15.809], [6.378, 4.948, 11.058], [2.856, 1.238, 14.106], [8.415, 6.621, 18.958], [0.977, 6.227, 15.58], [2.558, 0.688, 12.227]]}, "structure_after_r2SCAN": {"cell_angstrom": [10.5, 10.5, 29.0], "elements": "O O O O O Si Si O Si Si Si Si O O O O O O Si O O O Si O Si Si O Si Si O O O O O O Si O O O O Si O O O O Si Si Si O O O Si Si Si O O O O O O O Si O O O Si O O Si Si O O Hf Hf O Hf Hf O Hf O O O O O Hf O O O O Hf O O Hf Hf Hf Hf Hf O Hf O O Hf Hf O O O O O O O O Hf O O Hf O Hf O O O O O Hf O O Hf O O O O O Hf O O O O Hf O Hf O O O Hf O O O O O O O U U U Li O O O U Li Li O O O O O Li", "tags": "1110001010101101001111000100110001011100111010110101001111011100011100002121211222111211111221211111222121112222222222212111111221222111211212221111111111111111111111", "positions_angstrom": [[7.788, 0.713, 10.099], [1.306, 6.226, 11.062], [8.79, 8.404, 17.299], [3.056, 2.138, 5.265], [9.836, 2.84, 7.558], [6.588, 8.017, 8.514], [9.16, 6.541, 12.002], [6.633, 6.939, 7.31], [2.67, 8.22, 9.274], [5.746, 5.693, 6.822], [5.92, 3.352, 11.232], [9.728, 3.36, 6.003], [9.608, 9.633, 10.347], [1.093, 8.317, 9.635], [7.892, 8.933, 8.36], [1.405, 9.566, 11.994], [4.562, 0.267, 6.432], [6.863, 2.815, 7.498], [6.352, 6.452, 11.331], [2.034, 2.472, 11.692], [2.862, 6.865, 13.091], [6.399, 7.349, 9.983], [1.737, 2.535, 6.099], [1.404, 1.349, 7.175], [3.181, 6.99, 6.678], [0.271, 5.449, 10.07], [0.522, 5.616, 8.507], [4.098, 9.515, 7.299], [0.38, 8.926, 10.997], [10.024, 7.934, 12.055], [2.936, 9.624, 8.45], [5.341, 8.984, 8.188], [10.031, 4.957, 6.128], [9.77, 1.852, 11.725], [1.696, 6.51, 6.277], [0.564, 2.435, 10.942], [5.104, 6.659, 12.329], [8.744, 4.038, 20.164], [3.284, 7.019, 8.312], [5.412, 4.876, 8.184], [2.875, 6.409, 11.478], [0.712, 1.546, 9.612], [3.406, 7.694, 10.643], [1.871, 3.975, 6.867], [6.593, 0.262, 15.443], [6.883, 3.196, 5.903], [3.146, 3.584, 12.304], [3.799, 3.036, 20.088], [3.531, 8.483, 6.176], [8.038, 3.275, 17.744], [0.426, 2.668, 5.143], [4.436, 7.262, 13.701], [5.512, 3.273, 8.298], [0.095, 1.511, 8.13], [9.31, 6.018, 10.471], [7.615, 6.82, 12.269], [0.267, 3.919, 10.474], [9.926, 5.707, 13.144], [6.562, 4.777, 5.774], [7.254, 2.639, 11.75], [7.902, 0.392, 12.848], [8.627, 10.134, 9.193], [9.449, 0.382, 8.033], [4.343, 6.039, 6.098], [8.344, 2.953, 5.295], [8.195, 1.33, 11.578], [5.456, 2.759, 9.803], [3.31, 6.936, 17.905], [0.892, 5.282, 6.968], [4.426, 1.811, 6.056], [4.299, 2.592, 7.479], [5.72, 2.302, 5.208], [7.198, 1.508, 23.341], [8.509, 0.726, 14.762], [1.945, 0.365, 23.76], [1.963, 5.444, 18.511], [3.697, 1.515, 23.34], [5.399, 8.915, 20.016], [7.193, 8.012, 19.534], [1.942, 5.618, 23.768], [0.195, 2.768, 21.762], [8.945, 8.058, 23.71], [3.162, 4.53, 16.992], [8.069, 2.622, 14.981], [2.079, 0.486, 18.673], [5.45, 0.364, 23.764], [5.252, 3.77, 20.015], [2.314, 1.476, 16.853], [2.132, 6.636, 20.073], [6.525, 2.805, 16.301], [0.813, 9.87, 17.391], [0.193, 5.293, 21.953], [3.693, 6.768, 23.338], [9.946, 2.73, 17.277], [8.946, 9.426, 22.231], [7.176, 4.575, 19.142], [4.926, 6.204, 17.071], [4.723, 8.818, 13.736], [1.56, 0.001, 15.548], [0.544, 7.123, 18.095], [8.943, 5.616, 23.771], [0.194, 1.511, 23.341], [5.446, 9.429, 22.235], [0.186, 4.542, 17.951], [5.445, 5.62, 23.767], [9.742, 7.901, 14.957], [4.703, 3.077, 12.284], [0.584, 3.052, 15.658], [7.198, 0.043, 21.943], [5.444, 2.806, 23.715], [8.946, 2.803, 23.723], [1.944, 9.432, 22.232], [1.942, 8.059, 23.704], [0.194, 8.019, 21.751], [7.196, 6.765, 23.34], [0.194, 0.046, 21.945], [8.945, 4.175, 22.248], [7.204, 2.766, 21.762], [5.441, 8.061, 23.71], [3.602, 9.665, 18.186], [3.696, 8.02, 21.752], [6.001, 4.526, 17.135], [2.707, 3.121, 15.626], [9.035, 9.051, 20.01], [0.142, 1.502, 18.787], [9.418, 10.012, 18.219], [5.805, 6.369, 19.073], [7.2, 8.015, 21.754], [3.694, 5.292, 21.955], [1.958, 9.431, 20.069], [3.698, 0.046, 21.948], [5.445, 4.18, 22.245], [1.947, 2.806, 23.715], [3.524, 1.648, 19.395], [5.729, 1.525, 17.683], [8.591, 5.422, 15.94], [0.193, 6.767, 23.337], [4.716, 6.484, 15.06], [3.478, 8.092, 19.632], [8.944, 0.36, 23.761], [7.26, 9.963, 18.58], [7.197, 5.292, 21.954], [1.942, 4.179, 22.244], [3.697, 2.768, 21.758], [8.947, 0.902, 16.818], [1.987, 8.62, 14.971], [2.671, 3.972, 13.77], [4.764, 2.519, 15.251], [4.497, 0.487, 12.273], [3.316, 4.866, 11.288], [4.728, 0.442, 14.076], [0.777, 7.365, 14.03], [9.62, 6.468, 17.031], [10.044, 2.7, 20.114], [5.821, 8.166, 17.187], [2.469, 3.974, 19.904], [-0.094, 0.185, 14.587], [5.583, 10.099, 17.452], [-0.428, 4.395, 14.579], [0.489, 7.73, 20.012], [4.112, -0.206, 15.816], [6.322, 4.891, 10.976], [2.672, 1.098, 14.164], [8.25, 6.304, 18.805], [0.853, 6.008, 15.452], [2.401, 0.557, 12.274]]}, "run_times": ["melt and quench of 2 cells with the learned potential PET-MAD, 64 runs (166 atoms): 2,204 to 5,526 s each on 4 vCPUs (AMD EPYC, Intel Xeon).", "r²SCAN relaxation, 127 runs (166 atoms): 460 to 5,782 s each on 16 vCPUs (AMD EPYC, Intel Xeon).", "HSE06 single point, 4 runs (166 atoms): 668 to 1,312 s each on 16 vCPUs (AMD EPYC, Intel Xeon)."]}